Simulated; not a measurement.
{"material": "amorphous Si₅₆B₄₄ oxynitride with 22% N", "nominal_atomic_percent": {"B": 16.9, "N": 13.55, "O": 48.04, "Si": 21.51}, "how_its_cells_were_made": "The learned potential PET-MAD-S 1.6 cooled 6 melts of about 100 atoms (starting temperature 4000 to 4500 K) at 110 to 120 K/ps, with its pressure corrected to DFT's, to 45% of their starting temperature, and then to 300 K in a few ps. VASP, in r²SCAN+rVV10 without spin, then relaxed each glass's atoms and volume at 0 K. Springs kept the hot anions from pairing. So fast a quench leaves more disorder than a real glass has, and the composition may really crystallise or unmix.", "caution": "Some of these results are doubtful; see the notes after them.", "cell": "Number 4 of 6. One cell's values scatter about the glass's.", "atoms_in_the_cell": {"B": 18, "N": 14, "O": 50, "Si": 22}, "structure": {"method": "A learned potential's quench, last relaxed in r²SCAN+rVV10 by our DFT code.", "cubic_cell_side_angstrom": 11.159, "positions_angstrom": {"B": [[3.28, 7.21, 6.96], [10.99, 7.45, 10.69], [10.39, 10.81, 5.87], [2.6, 2.67, 1.89], [11.13, 9.85, 10.06], [8.17, 4.83, 0.76], [6.0, 3.41, 1.43], [1.17, 2.43, 11.01], [9.72, 3.88, 6.56], [4.69, 1.25, 2.05], [6.82, 6.64, 3.96], [9.29, 10.96, 8.97], [2.4, 3.13, 9.09], [8.01, 2.54, 0.33], [0.86, 3.86, 5.63], [3.14, 7.14, 2.34], [0.99, 4.09, 3.23], [0.76, 4.47, 7.95]], "N": [[2.27, 3.32, 3.11], [0.31, 10.13, 6.04], [7.32, 3.64, 0.94], [7.52, 10.26, 2.77], [10.25, 11.05, 10.03], [11.12, 4.16, 6.92], [8.46, 1.3, 0.83], [4.15, 7.26, 5.78], [2.08, 8.04, 7.24], [3.69, 2.82, 8.78], [1.81, 4.56, 8.79], [10.99, 8.86, 11.1], [10.12, 10.93, 1.72], [0.47, 4.45, 4.47]], "O": [[9.39, 7.48, 6.98], [8.66, 1.47, 3.53], [5.64, 5.97, 3.96], [4.97, 11.1, 2.38], [6.0, 1.31, 9.53], [11.15, 7.24, 9.31], [11.16, 1.97, 0.39], [5.49, 9.14, 4.25], [3.41, 1.56, 1.88], [3.89, 5.2, 10.33], [1.41, 2.35, 9.67], [6.03, 0.31, 4.73], [9.22, 8.44, 1.81], [6.67, 3.03, 8.09], [8.33, 5.51, 10.74], [0.92, 9.62, 9.1], [8.42, 0.78, 8.5], [6.01, 6.53, 10.96], [8.98, 5.12, 1.79], [8.61, 4.48, 7.09], [2.94, 9.59, 5.25], [8.86, 8.7, 4.5], [9.23, 9.74, 8.34], [10.86, 6.42, 0.41], [7.14, 2.27, 5.59], [9.6, 2.86, 5.66], [8.33, 2.76, 10.14], [7.15, 7.44, 2.91], [3.69, 6.22, 7.82], [7.89, 7.75, 9.39], [2.4, 7.26, 9.74], [3.53, 8.14, 3.16], [1.96, 3.01, 5.84], [10.57, 6.65, 3.09], [5.74, 2.14, 1.9], [0.34, 4.4, 2.03], [5.87, 4.83, 6.32], [1.89, 6.63, 2.53], [6.76, 5.59, 8.59], [5.06, 4.4, 1.36], [9.27, 0.33, 5.76], [3.93, 6.75, 1.33], [4.42, 2.38, 4.73], [7.61, 6.54, 5.09], [1.05, 7.77, 4.88], [7.34, 8.62, 6.81], [2.09, 3.01, 0.66], [3.59, 4.8, 4.99], [5.13, 1.27, 7.0], [0.57, 8.92, 2.59]], "Si": [[4.74, 5.71, 0.44], [10.51, 5.65, 1.82], [1.52, 8.99, 5.86], [2.95, 5.82, 9.21], [7.23, 6.36, 9.92], [10.06, 0.79, 0.32], [8.6, 0.39, 2.31], [8.61, 1.73, 5.12], [7.01, 4.54, 7.41], [0.75, 7.49, 3.35], [5.01, 2.05, 8.41], [8.19, 8.69, 3.0], [5.62, 1.62, 5.5], [10.57, 9.3, 1.54], [8.34, 7.82, 5.75], [7.46, 1.91, 9.1], [4.03, 8.54, 4.63], [8.45, 8.39, 8.02], [1.34, 8.07, 8.79], [5.97, 10.48, 3.48], [3.06, 3.31, 4.65], [4.84, 5.71, 5.36]]}}, "density": {"method": "The volume that VASP's r²SCAN+rVV10 gave after the learned potential's quench.", "known_error": "It was 4% from the measured density (root mean square) in 45 oxide glasses and dense films.", "g_per_cm3": 2.16}, "thermal_conductivity": {"method": "Calculated by the harmonic theory of Allen and Feldman, in r²SCAN+rVV10 without spin, by our plane-wave PAW DFT code. That relaxed the cell's atoms again at its volume, to 0.003 eV/Å, and found its force constants by perturbation theory, at 500 eV and Γ. They were interpolated to 4×4×4 wavevectors, with the long-ranged forces of the Born charges. A mode's diffusivity sums its couplings to the others by the heat flux, and we gave that sum's delta function a Gaussian's standard deviation of 1.7 meV, which is four spacings of the lower half of the modes. The modes have Bose–Einstein statistics, and the structure is frozen at every temperature. Anharmonicity, the long free paths of sound waves, any electrons' heat and a film's interfaces are left out.", "known_error": "It usually reads low, and it failed its check on films. For about 55 bulk oxide glasses at room temperature, it gave a median 0.8 of the measured value, and 0.65 to 1.1 for eight in ten. About a quarter of those were measured as diffusivities, which we multiplied by our own heat capacities. For 19 oxide and nitride films the median was 0.8 too, but that range was 0.5 to 1.6, and it predicted the changes between one laboratory's films no better than assuming none. In–Zn and In–Ga–Zn oxides read 0.45 to 0.75, and no oxide of Hf or Zr could be checked. Other temperatures are nearly unchecked, and the cold values can be much lower still, as Si₃N₄'s was at 100 K.", "at_300_k_w_per_m_k": 0.802, "along_x_y_and_z_at_300_k_w_per_m_k": [0.838, 0.747, 0.822], "by_temperature_w_per_m_k": {"100 K": 0.359, "150 K": 0.517, "200 K": 0.638, "250 K": 0.73, "300 K": 0.802, "400 K": 0.905, "500 K": 0.972, "600 K": 1.02}}, "dielectric_response": {"method": "Perturbation theory in r²SCAN+rVV10 by our DFT code, on a shifted 2×2×2 mesh, with the ions' part from the harmonic modes at Γ. One soft mode can dominate that part in a cell.", "known_error": "These weren't themselves checked against measurements. In 356 oxide cells both constants were a median 2% above those of a method in VASP, whose static constant erred by about 25% against measured oxides. That one was 1.6 to 1.8 times too high for five of nine films with much La or Zr, and only 0.4 to 0.6 of the four highest measured constants, those of Nb₂O₅, SrTa₂O₆, LaLuO₃ and a bismuth borate.", "electronic_dielectric_constant": 2.44, "static_dielectric_constant": 4.27, "mean_born_charges_e": {"B": 2.15, "N": -1.93, "O": -1.66, "Si": 3.23}}, "notes_on_the_results": {"caution": ["In this cell, as last relaxed in r²SCAN+rVV10 by our DFT code, boron has only two neighbours within 2 Å at 2 of 18 sites. The learned potential's fast quench often leaves such atoms, which a real glass needn't have. In r²SCAN+rVV10, cells with them typically have a harmonic mode at 1,800 to 2,100 cm⁻¹, which cells without them lack."]}, "run_times": ["r²SCAN+rVV10 relaxation, perturbation theory with a field and Allen–Feldman sums in our DFT code (104 atoms): 404 s on 16 vCPUs (AMD EPYC)."]}